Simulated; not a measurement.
{"formula": "K2MgPu3O12", "space_group": "P-1", "property": "orbital make-up of the electronic states", "method": {"name": "r²SCAN+U (U = 1 eV on Pu), with Löwdin's projections of the states", "program": "dft", "known_error": "We haven't tested it with a U on an f shell, and without a U another choice of orbitals often changes a share by 10 to 60% of itself, and typically moves a centre by 0.1 eV, or by 0.3 for an early metal's d and 0.7 for a metal's p."}, "notes": ["The DFT code projects the states on free atoms' orbitals, made orthogonal by Löwdin's method, and our own script averages over energy, so counts and shares are approximate.", "A shell's centre is the mean energy of the middle 80% of its filled states, over all its element's atoms, and its marks are the means around their 10% and 90% points. Its count includes its share of the bonds, so a formally empty shell has one too.", "What a shell has below the lowest energy that is counted, as in the 2s bands of N, O and F, is left out, so its count can be short.", "Energies are from the valence-band top, and states are counted down to −12 eV, or −17 for K 3p. A shell may have gaps between its marks, so its centre is a mean and needn't be a level. Weight in a distant band can pull a mark far out, and the centre too.", "The U lowers the filled states of the shell that it acts on and raises the empty ones, so these figures depend on its size.", "In reality the 5f states of Pu are much changed by spin–orbit coupling and by correlation, which are left out, so their figures are only a rough guide.", "The shares of the highest filled and the lowest empty state are means over any states that are degenerate with them. Those within 0.3 eV can differ, since a flatter band nearby can outweigh that state.", "The rest of the states lies in shells that aren't named, such as most elements' outer s, or in no orbital, as between the atoms. Most metals' empty p shells aren't projected on, so their neighbours' counts and shares take in part of that weight.", "The d shell of Pu is wide enough to take in part of the neighbours' states, so its weight in the filled states can be too high.", "The remaining notes are on the crystal's structure and ground state.", "With spin–orbit coupling a gap in r²SCAN+U is usually too narrow, so it needn't be nearer the real one than the gap without.", "r²SCAN+U can choose the wrong magnetic order, or give one to a crystal that really has none.", "With a U, an order of the f orbitals can distort a crystal far more than it really does."], "caution": "The crystal's structure or ground state is in some doubt; see the notes after the results.", "structure": {"cell": {"a": 7.297, "b": 7.353, "c": 7.366, "alpha": 65.14, "beta": 64.46, "gamma": 64.65}, "sites": [["K", "2i", 0.3194, 0.4999, 0.3295], ["Mg", "1a", 0, 0, 0], ["Pu", "1b", 0, 0, 0.5], ["Pu", "1c", 0, 0.5, 0], ["Pu", "1d", 0.5, 0, 0], ["O", "2i", 0.0475, 0.6879, 0.0695], ["O", "2i", 0.0499, 0.6897, 0.6706], ["O", "2i", 0.0614, 0.0579, 0.6845], ["O", "2i", 0.3054, 0.3503, 0.9348], ["O", "2i", 0.3238, 0.9189, 0.3205], ["O", "2i", 0.3245, 0.9221, 0.9491]], "relaxed_in": "r²SCAN+U (U = 1 eV on Pu)", "starting_structure": "a calculated one from the Alexandria database"}, "values": {"filled_shells": {"K 3p": {"electrons_per_atom": 6.0, "centre_eV": -12.61, "lower_mark_eV": -12.6, "upper_mark_eV": -12.6}, "Pu 6d": {"electrons_per_atom": 1.6, "centre_eV": -3.65, "lower_mark_eV": -4.6, "upper_mark_eV": -2.4}, "Pu 5f": {"electrons_per_atom": 4.7, "centre_eV": -2.16, "lower_mark_eV": -3.5, "upper_mark_eV": -0.7}, "O 2p": {"electrons_per_atom": 4.5, "centre_eV": -2.61, "lower_mark_eV": -4.3, "upper_mark_eV": -0.7}}, "shares_within_0.3_eV_of_the_valence_band_top_percent": {"Pu 5f": 49, "O 2p": 46, "Pu 6d": 1, "the rest": 4}, "shares_within_0.3_eV_of_the_conduction_band_bottom_percent": {"Pu 5f": 84, "O 2p": 13, "Pu 6d": 1, "the rest": 3}, "shares_of_the_highest_filled_state_percent": {"Pu 5f": 50, "O 2p": 45, "the rest": 5}, "shares_of_the_lowest_empty_state_percent": {"Pu 5f": 86, "O 2p": 11, "the rest": 4}, "other_spins_edge_below_the_valence_band_top_eV": 0.33, "other_spins_edge_above_the_conduction_band_bottom_eV": 0.15, "top_and_bottom_have_opposite_spins": false}, "ground_state": {"method": "r²SCAN+U", "program": "dft", "energy_above_hull_meV_per_atom": 111, "magnetic_order": "ferrimagnetic", "kind_of_order_is_decided_in_this_method": false}, "notes_on_the_results": {"notes": ["The highest energy at which K 3p holds most of the states is −12.55 eV, and the next band begins 7.05 eV above that.", "The remaining notes are on the crystal's structure and ground state.", "The crystal's relaxation began in space group R-3m with 18 atoms in the primitive cell, and didn't keep that symmetry.", "The ground state's moments on plutonium are the spins alone, without the orbital moments that spin–orbit coupling brings. The real moments on plutonium, and their order, may be quite different, or they may vanish.", "The magnetic order is undecided, since the lowest states are too close to rank with confidence.", "The electrons with a U may settle in several states, and this is the lowest that a search found in this cell."]}, "run_times": {"this_property": ["r²SCAN+U single point with density of states (18 atoms, 4×4×4 k-mesh, 9×9×9 k-mesh for the density of states, spin-polarised): 8.1 min on 16 vCPUs (Intel Xeon)."]}}